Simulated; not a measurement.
{"property": "segregation of a dopant, solute or vacancy to a planar fault", "host": "Ag", "host_structure": "fcc", "fault": "coherent twin boundary on (1 1 1)", "guest": "Pb on a site of Ag", "series": ["Guests on sites of Ag at the coherent twin boundary on (1 1 1) in fcc Ag"], "definition": "A segregation energy is that of the cell with the guest at a site, less that with it at the reference, 7.1 Å from the fault's middle. A negative one means that the fault binds the guest.", "method": "r²SCAN in VASP 6.6.1, with plane waves and PAW, in a fixed periodic cell of 168 sites, in which the faults lie 17 Å apart and the guest 10.1 Å from its images. The learned potential PET-MAD, which knows no charge, relaxed 12 starts, with the guest or its neighbours pushed off each site. r²SCAN relaxed every atom, from each ideal site, with no shake to break a start's symmetry. It took the PAW files Ag and Pb_d, and our own optimiser moved the atoms. Any Bader charges are critic2's, on VASP's grid, and any moments are within the PAW spheres. The plane waves had a cutoff of 350 eV, with Gaussian smearing of 0.2 eV, and energies are taken to zero width. It was relaxed on 4×4×1 k-points, and its energy is on 6×6×2. Each final structure was run with and without spin, on the coarser mesh, and the lower state kept. PBEsol and RPBE repeated the main sites as single points on r²SCAN's structures, at 350 and 350 eV. The structures were scaled by 0.987 for PBEsol and 1.026 for RPBE, which brings the pure host to that functional's own volume. There is no spin–orbit coupling, and no vibration or temperature. Neighbours are listed out to 3.54 Å, or to 1.22 times the nearest one's distance if that is more. The clean fault's and the perfect crystal's values are from smaller cells, with their own meshes and cutoffs.", "known_errors": "No segregation energy has been checked directly. The changes that they imply in an intrinsic fault's energy missed their check against four measured alloys of Cu and Ag, with 5 to 10% of solute: all fell, as measured, but the median error was 75% (8 mJ/m²), and the three of Cu fell too far. Wider or longer cells, or denser k-meshes, moved the energies of ten substitutional solutes in nonmagnetic elemental metals by 0.005 eV (5%) on average, and at most by 0.02. Larger cells weren't tried in compounds. A search with three times the starts and no symmetry changed one of 13 cases drawn at random, none of them an interstitial, by over 0.01 eV. That was Ni in TiN, by 0.06, which can leave its site in several directions. A metal's expansion is an estimate, corrected by the finer mesh's stress and a guessed stiffness, and can differ by 0.05 Å from its relaxed structure's. Any checks and tests that are quoted were made in another program, our DFT code, on like cells. On six nonmagnetic solutes in metals, the two programs' segregation energies differed on average by 0.005 eV (6%) in r²SCAN, and 0.006 (9%) in PBEsol and RPBE.", "segregation_energy_on_the_site_nearest_the_fault's_middle_eV": {"r2SCAN": -0.023, "PBEsol": -0.034, "RPBE": -0.016}, "agreement": "The methods agree on the sign. They span 0.018, or 74% of their mean size.", "sites": [{"height_ang": 0.0, "segregation_energy_eV": {"r2SCAN": -0.023, "PBEsol": -0.034, "RPBE": -0.016}, "r2SCAN": {"without_the_guest": {"stacking": "hexagonal", "neighbours_ang": "6 Ag at 2.904, 6 Ag at 2.909"}, "neighbours_ang": "6 Ag at 2.968, 6 Ag at 2.988", "move_off_the_site_ang": 0.0, "bader_charge_e": 0.2, "segregation_on_the_coarser_mesh_eV": -0.018}}, {"height_ang": -2.38, "segregation_energy_eV": {"r2SCAN": -0.008, "PBEsol": -0.02, "RPBE": -0.004}, "r2SCAN": {"without_the_guest": {"stacking": "cubic", "neighbours_ang": "9 Ag at 2.904, 3 Ag at 2.909"}, "neighbours_ang": "6 Ag at 2.968, 6 Ag at 2.987", "move_off_the_site_ang": 0.0, "bader_charge_e": 0.2, "segregation_on_the_coarser_mesh_eV": -0.001}}, {"height_ang": -4.75, "segregation_energy_eV": {"r2SCAN": 0.001}, "r2SCAN": {"without_the_guest": {"stacking": "cubic", "neighbours_ang": "12 Ag at 2.905"}, "neighbours_ang": "6 Ag at 2.968, 6 Ag at 2.986", "move_off_the_site_ang": 0.0, "bader_charge_e": 0.2, "segregation_on_the_coarser_mesh_eV": 0.005}}, {"height_ang": -7.12, "role": "the reference", "stands_at_eV": 0.0, "r2SCAN": {"without_the_guest": {"stacking": "cubic", "neighbours_ang": "12 Ag at 2.905"}, "neighbours_ang": "6 Ag at 2.968, 6 Ag at 2.986", "move_off_the_site_ang": 0.0, "bader_charge_e": 0.2}}], "clean_fault_r2SCAN": {"energy_mJ_per_m2": 9.3, "expansion_along_the_normal_ang": 0.01, "volume_for_each_site_ang3": 17.33}, "perfect_crystal_r2SCAN": {"space_group": "Fm-3m (225)", "unstrained_cell_to_which_the_indices_refer": {"a_ang": 4.106, "b_ang": 4.106, "c_ang": 4.106, "alpha": 90.0, "beta": 90.0, "gamma": 90.0}, "bulk_modulus_at_fixed_shape_and_sites_GPa": 103}, "structures_r2SCAN": {"about": "The atoms are those nearest the guest, in Å from it, with z along the fault's normal.", "cell_ang": [[8.711, -5.029, 0.0], [0.0, 10.058, 0.0], [0.0, 0.0, 33.229]], "at_a_height_of_0.0_ang": ["Pb 0.000 0.000 0.000", "Ag 1.492 2.566 0.000", "Ag 2.968 0.009 0.000", "Ag -1.476 -2.575 0.000", "Ag 1.476 -2.575 0.000", "Ag -2.968 0.009 0.000", "Ag -1.492 2.566 0.000", "Ag 1.485 0.857 -2.447", "Ag 1.485 0.857 2.447", "Ag 0.000 -1.714 -2.447", "Ag 0.000 -1.714 2.447", "Ag -1.485 0.857 -2.447", "Ag -1.485 0.857 2.447", "Ag -2.901 -1.675 -2.389", "Ag -2.901 -1.675 2.389", "Ag 2.901 -1.675 -2.389", "Ag 2.901 -1.675 2.389", "Ag 0.000 3.350 -2.389", "Ag 0.000 3.350 2.389", "Ag -4.348 -2.510 0.000", "Ag 0.000 5.020 0.000", "Ag 4.348 -2.510 0.000", "Ag 1.451 -4.204 -2.393", "Ag 1.451 -4.204 2.393", "Ag -2.915 3.358 -2.393", "Ag -2.915 3.358 2.393", "Ag -1.453 -0.839 -4.779", "Ag -1.453 -0.839 4.779", "Ag 1.453 -0.839 -4.779", "Ag 1.453 -0.839 4.779"], "at_the_reference": ["Pb 0.000 0.000 0.000", "Ag 1.484 2.570 0.000", "Ag 2.968 0.000 0.000", "Ag -1.484 -2.570 0.000", "Ag 1.484 -2.570 0.000", "Ag -2.968 0.000 0.000", "Ag -1.484 2.570 0.000", "Ag 1.485 0.858 -2.443", "Ag 0.000 -1.715 -2.443", "Ag -1.485 0.858 -2.443", "Ag -1.485 -0.858 2.444", "Ag 1.485 -0.858 2.444", "Ag 0.000 1.715 2.444", "Ag -2.904 -1.677 -2.389", "Ag 2.904 -1.677 -2.389", "Ag 0.000 3.353 -2.389", "Ag 2.904 1.677 2.391", "Ag 0.000 -3.353 2.391", "Ag -2.904 1.677 2.391", "Ag 4.355 2.515 0.000", "Ag 0.000 -5.029 0.000", "Ag -4.355 2.515 0.000", "Ag 2.913 -3.358 2.390", "Ag 1.452 -4.202 -2.389", "Ag -1.452 4.201 2.390", "Ag -2.913 3.358 -2.389", "Ag 1.453 0.839 4.777", "Ag -1.453 -0.839 -4.777", "Ag 0.000 -1.678 4.777", "Ag 1.453 -0.839 -4.777"]}, "run_times": ["r²SCAN relaxation of the perfect crystal, in VASP (1 atoms): 360 s on 16 vCPUs (AMD EPYC).", "r²SCAN relaxation of a fault, with single points of it and of the perfect crystal, in VASP (14 atoms): 1,988 s on 32 vCPUs (AMD EPYC).", "a search of a guest's sites and forms on the learned potential PET-MAD (168 atoms): 51 s on 16 vCPUs (AMD EPYC).", "r²SCAN runs of the wide cell without a guest, in VASP, 2 runs (168 atoms): 3,473 to 20,328 s each on 32 vCPUs (AMD EPYC, Intel Xeon).", "r²SCAN relaxation and single point of a guest at one site, in VASP, 4 runs (168 atoms): 10,440 to 16,466 s each on 32 vCPUs (AMD EPYC).", "PBEsol search for the perfect crystal's volume, in VASP (1 atoms): 79 s on 16 vCPUs (AMD EPYC).", "PBEsol single points on r²SCAN's structures, in VASP, 3 runs (168 atoms): 5,618 to 6,646 s each on 32 vCPUs (AMD EPYC).", "RPBE search for the perfect crystal's volume, in VASP (1 atoms): 108 s on 16 vCPUs (AMD EPYC).", "RPBE single points on r²SCAN's structures, in VASP, 3 runs (168 atoms): 5,249 to 12,250 s each on 32 vCPUs (AMD EPYC)."]}